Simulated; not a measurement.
{"formula": "VCr2Ga", "space_group": "P4_2/mmc", "property": "orbital make-up of the electronic states", "method": {"name": "r²SCAN, with Löwdin's projections of the states", "program": "our DFT code", "known_error": "In our tests on 61 crystals, our DFT code and VASP agreed within 0.05 eV on a centre and 1 point on a share nine times in ten, but another choice of orbitals often changes a share by 10 to 60% of itself, and typically moves a centre by 0.1 eV, or by 0.3 for an early metal's d and 0.7 for a metal's p."}, "notes": ["Our DFT code projects the states on free atoms' orbitals, made orthogonal by Löwdin's method, and our own script averages over energy, so counts and shares are approximate.", "A shell's centre is the mean energy of the middle 80% of its filled states, over all its element's atoms, and its marks are the means around their 10% and 90% points. Its count includes its share of the bonds, so a formally empty shell has one too.", "Energies are from the Fermi level, and states are counted down to −17 eV. A shell may have gaps between its marks, so its centre is a mean and needn't be a level. Weight in a distant band can pull a mark far out, and the centre too.", "Densities of states are of both spins, and are converged to about 5%, except beside narrow peaks and in dips. Those at the Fermi level are averaged over about 0.1 eV, so beside a steep edge they take in its tail.", "The rest of the states lies in shells that aren't named, such as most elements' outer s, or in no orbital, as between the atoms. Most metals' empty p shells aren't projected on, so their neighbours' counts and shares take in part of that weight.", "The remaining notes are on the crystal's structure and ground state.", "r²SCAN puts the magnetic metals Cr, Fe and Co too low in energy beside many of their compounds, so one that has been made can seem unstable, most of all where that element is among its competing phases.", "r²SCAN can give a metal moments that are too large, or that the real one lacks, and can choose the wrong order.", "r²SCAN's large moments on Cr made several metals' volumes over 5% too large in our tests."], "caution": "The crystal's structure or ground state is in some doubt; see the notes after the results.", "values": {"filled_shells": {"V 3d": {"electrons_per_atom": 4.0, "centre_eV": -1.62, "lower_mark_eV": -3.5, "upper_mark_eV": -0.4}, "Cr 3d": {"electrons_per_atom": 5.0, "centre_eV": -2.3, "lower_mark_eV": -3.9, "upper_mark_eV": -0.8}, "Ga 4s": {"electrons_per_atom": 1.2, "centre_eV": -7.45, "lower_mark_eV": -8.7, "upper_mark_eV": -3.6}, "Ga 4p": {"electrons_per_atom": 2.7, "centre_eV": -3.14, "lower_mark_eV": -5.2, "upper_mark_eV": -1.0}}, "states_at_the_fermi_level_per_eV_per_atom": 0.43, "mean_states_per_eV_per_atom_in_ranges_from_the_fermi_level": {"−1.5 to 0 eV": 0.8, "−0.3 to 0 eV": 0.53, "0 to 0.3 eV": 0.43, "0 to 1.5 eV": 0.74}, "shares_at_the_fermi_level_percent": {"Cr 3d": 42, "V 3d": 35, "Ga 4p": 11, "Ga 4s": 1, "the rest": 11}, "states_at_the_fermi_level_per_eV_per_atom_of_its_element": {"V 3d": 0.62, "Cr 3d": 0.36, "Ga 4s": 0.023, "Ga 4p": 0.19}}, "structure": {"cell": {"a": 4.857, "c": 4.779}, "sites": [["V", "2e", 0, 0, 0.25], ["Cr", "4k", 0.2502, 0.5, 0.5], ["Ga", "2c", 0, 0.5, 0]], "relaxed_in": "r²SCAN", "starting_structure": "a calculated one from the Open Quantum Materials Database"}, "ground_state": {"method": "r²SCAN", "program": "our DFT code", "energy_above_hull_meV_per_atom": 61, "magnetic_order": "antiferromagnetic"}, "notes_on_the_results": {"notes": ["Within 1.5 eV of the Fermi level the density of states, per eV and atom and averaged over about 0.1 eV, is highest (1.25) at +0.65 eV. Within 1.5 eV of the Fermi level it is lowest (0.33) at +0.35 eV.", "The remaining notes are on the crystal's structure and ground state.", "Another structure of this formula, one built by analogy with a form of Mn₂VGa, in space group Fm-3m, lies 44 meV per atom below the crystal.", "In its magnetic order, a distortion strains the crystal by up to 0.9% and shifts atoms by up to 0.05 Å, which is averaged out in the structure that is given."]}, "run_times": {"this_property": ["Our DFT code, r²SCAN single point with density of states (8 atoms, 8×8×8 k-mesh, 14×14×14 k-mesh for the density of states, spin-polarised): 9.4 min on 4 vCPUs (Intel Xeon)."]}}